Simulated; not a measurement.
{"formula": "FeCr4F12", "space_group": "Immm", "property": "altermagnetism and spin splitting", "method": {"name": "r²SCAN+U (U = 2.5 eV on Fe and 1 eV on Cr)", "program": "dft", "known_error": "Its classing of a given order agreed with a second analysis for all 137 antiferromagnets in our tests, so it is as sure as the calculated order and structure."}, "notes": ["These values belong to the calculated collinear order, which may well not be the real one, and another order would have others.", "The remaining notes are on the crystal's structure and ground state.", "r²SCAN+U can choose the wrong magnetic order, or give one to a crystal that really has none."], "caution": "The crystal's structure or ground state is in some doubt; see the notes after the results.", "values": {"is_altermagnet": false, "largest_spin_moment_within_a_sphere_μB": 3.59}, "structure": {"cell": {"a": 7.339, "b": 7.767, "c": 7.851}, "sites": [["Fe", "2a", 0, 0, 0], ["Cr", "8k", 0.25, 0.25, 0.25], ["F", "8l", 0, 0.3047, 0.3002], ["F", "8m", 0.1803, 0, 0.238], ["F", "8n", 0.1816, 0.2247, 0]], "relaxed_in": "r²SCAN+U (U = 2.5 eV on Fe and 1 eV on Cr)", "starting_structure": "a calculated one from the Alexandria database"}, "ground_state": {"method": "r²SCAN+U", "program": "dft", "energy_above_hull_meV_per_atom": 96, "magnetic_order": "antiferromagnetic", "kind_of_order_is_decided_in_this_method": false}, "notes_on_the_results": {"notes": ["In the calculated order, spins are opposed in half of the Cr–Fe pairs at 3.32 Å and in all of the Cr–Cr pairs at 3.67 Å. The real crystal's pattern can be another.", "It isn't an altermagnet, since a translation takes one spin's atoms to the other's, which makes the two spins' bands the same at every k-point. None of the orders that were searched is one.", "The remaining notes are on the crystal's structure and ground state.", "The lowest calculated mixture of competing phases rests on the fitted energy of Fe, with which that metal's compounds are usually off by 0.1 eV for each of its atoms, and seldom by over 0.3. Alloys and other metal-rich compounds of Fe are left out in r²SCAN+U, and one of them might lower the mixture.", "The magnetic order is undecided, since the lowest states are too close to rank with confidence.", "The ground state's Fermi level lies about 0.6 eV above a gap of about 1.6 eV, with 4 electrons between them for every 34 atoms.", "The crystal comes out as a metal with its U, which suits insulators: a U favours moments, and an order of charges or orbitals that would open a gap can be missed."]}}